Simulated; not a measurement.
{"formula": "La2MgPt6B", "space_group": "R-3m", "property": "electric field gradients and quadrupole couplings", "method": {"name": "r²SCAN", "program": "dft", "known_error": "These runs use's own PAW data, which differ from the ground state's."}, "notes": ["The gradients are for atoms at rest. Vzz is the tensor's principal value of largest size. A coupling is the size of eQVzz/h, for the isotope's tabulated quadrupole moment Q (Stone, IAEA, INDC(NDS)-0833, 2021).", "Spin–orbit coupling is left out, which can move the gradients at and beside Pt. In our tests it moved some heavy elements' by next to nothing, and Bi's in Bi₂Se₃ by over half.", "We haven't compared a gradient at Pt with measurement, so the known error doesn't cover it."], "caution": "Some of these results are doubtful; see the notes after them.", "values": {"sites": {"La": {"Vzz_1e21_V_per_m2": 5.83, "asymmetry": 0.0, "isotope": "139La", "quadrupole_coupling_size_MHz": 29.1, "highest_NQR_line_MHz": 6.23}, "Mg": {"Vzz_1e21_V_per_m2": -3.91, "asymmetry": 0.0, "isotope": "25Mg", "quadrupole_coupling_size_MHz": 18.8, "highest_NQR_line_MHz": 5.65}, "Pt": {"Vzz_1e21_V_per_m2": -24.0, "asymmetry": 0.2, "Vzz_axis": "at 23° to its shortest bond (to B)"}, "B": {"Vzz_1e21_V_per_m2": -0.24, "asymmetry": 0.0, "isotope": "11B", "quadrupole_coupling_size_MHz": 0.238, "highest_NQR_line_MHz": 0.119}}}, "structure": {"cell": {"a": 5.73, "c": 19.931}, "sites": [["La", "6c", 0, 0, 0.2816], ["Mg", "3a", 0, 0, 0], ["Pt", "18h", 0.1598, 0.8402, 0.1053], ["B", "3b", 0, 0, 0.5]], "relaxed_in": "r²SCAN", "starting_structure": "a calculated one from the Alexandria database"}, "ground_state": {"method": "r²SCAN", "program": "dft", "energy_above_hull_meV_per_atom": 76, "magnetic_order": "none"}, "notes_on_the_results": {"notes": ["By Löwdin's projections in the DFT code, Pt's d orbitals hold 9.01 electrons, and dxy + dx²−y² − (dxz + dyz)/2 − dz² is +0.19, with z along the axis of Vzz. These counts move charge from anions to cations, so they compare only between sites with like neighbours, and to about 0.03 electron. A positive imbalance makes Vzz more positive, but uneven p orbitals, which aren't counted, often outweigh it.", "The gradient at Pt is what is left of large parts that cancel.", "At La, Mg and B, a coarser mesh of k-points may change the gradient by up to a quarter, or by 0.04 × 10²¹ V/m² where it is small."]}, "run_times": {"this_property": ["r²SCAN single point with electric field gradients (10 atoms, 1,960 k-points): 2.0 min on 4 vCPUs (Intel Xeon).", "r²SCAN single point with electric field gradients on a coarser k-mesh as a check (10 atoms, 11×11×11 k-mesh): 77 s on 4 vCPUs (Intel Xeon).", "r²SCAN single point (10 atoms, 675 k-points): 31 s on 4 vCPUs (AMD EPYC).", "Together these used 15 vCPU-minutes."]}}